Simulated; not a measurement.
{"formula": "Zr3CoNiCuAl3", "space_group": "P-6", "property": "magnetic moments under pressure", "method": {"name": "r²SCAN, from cells of slightly less and more volume with the shape and atoms relaxed, at 0 K", "program": "dft", "known_error": "In our tests of r²SCAN on three strongly magnetic metals, the net moment's fall with pressure was within 12% of the measured one in two of them, but three times too small in YFe₂, and in 29 crystals whose d ln m/d ln V was 1 or more, another meta-GGA found no magnetic order in half, and typically differed by a factor of two in the rest."}, "caution": "The crystal's structure or ground state is in some doubt; see the notes after the results.", "structure": {"cell": {"a": 6.93, "c": 3.46}, "sites": [["Zr", "3j", 0.3189, 0.0662, 0], ["Co", "1b", 0, 0, 0.5], ["Ni", "1c", "1/3", "2/3", 0], ["Cu", "1f", "2/3", "1/3", 0.5], ["Al", "3k", 0.0834, 0.6623, 0.5]], "relaxed_in": "r²SCAN", "starting_structure": "a calculated one from the Open Quantum Materials Database"}, "values": {"log_moment_slope_with_log_volume": 13.6, "hydrostatic_bulk_modulus_GPa": 138}, "ground_state": {"method": "r²SCAN", "program": "dft", "energy_above_hull_meV_per_atom": 0, "magnetic_order": "antiferromagnetic"}, "notes_on_the_results": {"notes": ["With 2% less and more volume (steps of 0.02 in ln V), and the shape and atoms relaxed, in the same magnetic order, the pressure changes by +2.88 and −2.64 GPa, which is a bulk modulus of 138 GPa. Each 1% of volume changes a by 0.35% and c by 0.30%.", "The integral of the spin density's size, which is 0.09 μB per atom, changes by −29.99% when squeezed and by +24.47% when stretched, so d ln m/d ln V is 13.62.", "The remaining notes are on the crystal's structure and ground state.", "DFT often gives a metal weak moments that the real one lacks, so this one's may not be real."]}, "run_times": {"this_property": ["r²SCAN relaxation in a fixed cell, 11 runs (18 atoms, 300 k-points, spin-polarised): from 84 s (2 steps) to 6.9 min (3 steps) on 16 vCPUs, summing to 47 min."]}}